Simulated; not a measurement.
{"formula": "Ba2V2O7", "space_group": "C2/m", "property": "Bader charges", "method": {"name": "r²SCAN, with Bader's analysis of the density", "program": "our DFT code", "known_error": "In our tests on over 100 crystals, our DFT code's and VASP's mean charges of an element differed by 0.01 e in the median, and by about 0.3 e at most, in perchlorates, where our DFT code's match a calculation with all the electrons."}, "notes": ["Sites are numbered by element in the order of the structure's list, and are given only where an element's atoms differ by 0.05 e or more.", "A Bader charge is not an oxidation state: in a salt it's usually smaller, and in an alloy it also counts how the atoms share the space.", "Our own script averages the atoms' charges, and gives any maximum of the density on a bond between two like atoms of a non-metal or metalloid to those atoms.", "The remaining notes are on the crystal's structure and ground state.", "In our tests on thirteen oxides of pentavalent V, the gap in r²SCAN was from 13% narrower than the measured one to 30% wider, and more often wider."], "caution": "The crystal's structure or ground state is in some doubt; see the notes after the results.", "values": {"mean_charges_e": {"Ba": 1.68, "V": 2.26, "O": -1.12}, "charges_of_unlike_sites_e": {"O1": -1.18, "O2": -1.1, "O3": -1.12}, "mean_basin_volumes_Å3": {"Ba": 26.5, "V": 7.8, "O": 18.9}}, "structure": {"cell": {"a": 8.005, "b": 10.128, "c": 5.053, "beta": 99.84}, "sites": [["Ba", "4g", 0, 0.2951, 0], ["V", "4i", 0.2138, 0, 0.43], ["O", "2c", 0, 0, 0.5], ["O", "4i", 0.3537, 0, 0.7186], ["O", "8j", 0.2426, 0.1368, 0.2519]], "relaxed_in": "r²SCAN", "starting_structure": "a calculated one from the Alexandria database"}, "ground_state": {"method": "r²SCAN", "program": "our DFT code", "energy_above_hull_meV_per_atom": 64, "magnetic_order": "none"}, "notes_on_the_results": {"notes": ["The remaining notes are on the crystal's structure and ground state.", "The crystal lies 64 meV per atom above another structure of this formula, one from the Materials Project in space group P-1."]}, "run_times": {"this_property": ["Our DFT code, r²SCAN single point with Bader charges (11 atoms, 200 k-points): 15 s on 4 vCPUs (AMD EPYC)."]}}